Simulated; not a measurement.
{"formula": "NaPb2YBr8", "space_group": "P2/m", "property": "relaxed structure and formation energy", "method": {"name": "r²SCAN+rVV10", "program": "dft"}, "notes": ["A learned potential took the relaxation's first steps, and DFT finished it. No distortion of lower symmetry was looked for, except any that an order of spins or orbitals brings, so the crystal may be unstable against one.", "The values with spin–orbit coupling rest on a further run, with no atom moved. All the others leave it out. In our tests on four compounds of Pb, formation energies lay 0.12 eV per atom below measured enthalpies on average without the coupling, and 0.03 below with it.", "The hull is built from a list of measured and predicted phases of these elements, in the same method. Most of those were relaxed by a learned potential and then loosely by DFT, which in a few left the potential's cell as it was.", "In our tests the cohesive energies of 22 transition metals missed by 0.4 eV per atom on average, and a compound carries its elements' errors in proportion.", "Without spin–orbit coupling, which lowers free atoms of Tl, Pb, Bi and Po, the cohesive energy is too high.", "A label such as Br1 counts that element's sites, in the structure's order.", "The formation energy is relative to bcc Na, fcc Pb, hcp Y (ferromagnetic in r²SCAN+rVV10, unlike the real metal; the moments lower that metal by about 40 meV per Y atom) and solid Br₂.", "Our list of phases has no other structure of this formula, so none was compared.", "The gap of a halide in r²SCAN+rVV10 is typically 25 to 35% too narrow, by our tests.", "With spin–orbit coupling a gap in r²SCAN+rVV10 is usually too narrow, so it needn't be nearer the real one than the gap without."], "structure": {"cell": {"a": 6.629, "b": 8.679, "c": 7.053, "beta": 90.45}, "sites": [["Na", "1a", 0, 0, 0], ["Pb", "2l", 0.5, 0.2445, 0.5], ["Y", "1b", 0, 0.5, 0], ["Br", "2m", 0.2472, 0, 0.6556], ["Br", "2n", 0.225, 0.5, 0.6657], ["Br", "4o", 0.2429, 0.2625, 0.1425]], "relaxed_in": "r²SCAN+rVV10", "before_relaxation": {"source": "a calculated one from the Alexandria database", "space_group": "P2/m", "cell": {"a": 6.797, "b": 8.92, "c": 7.152, "beta": 90.61}, "sites": [["Na", "1a", 0, 0, 0], ["Pb", "2l", 0.5, 0.2453, 0.5], ["Y", "1b", 0, 0.5, 0], ["Br", "2m", 0.2631, 0, 0.6601], ["Br", "2n", 0.2362, 0.5, 0.6757], ["Br", "4o", 0.231, 0.2659, 0.1508]]}}, "values": {"formation_energy_eV_per_atom": -1.503, "energy_above_hull_meV_per_atom": 35, "cohesive_energy_eV_per_atom": 3.46, "band_gap_eV": 3.52, "gap_is_direct": false, "least_direct_gap_eV": 3.54, "density_g_per_cm3": 4.77, "volume_Å3_per_atom": 33.81, "magnetic_order": "none", "formation_energy_with_spin_orbit_eV_per_atom": -1.454, "band_gap_with_spin_orbit_eV": 2.85, "least_direct_gap_with_spin_orbit_eV": 2.85, "dimensions_of_bonding": 3, "is_polar": false, "nearest_neighbours_Å": {"Y–Br": 2.8, "Pb–Br": 2.92, "Na–Br": 2.94}, "neighbours": {"Na": "6 Br (2 at 2.94 and 4 at 2.96 Å) [NaBr₆ octahedron, angles 79 to 101°]", "Pb": "6 Br (2 at 2.92, 2 at 3.04 and 2 at 3.10 Å) [PbBr₆ octahedron]", "Y": "6 Br at 2.80 Å [YBr₆ octahedron, angles 85 to 95°]", "Br1": "2 Pb at 2.92 Å and 1 Na at 2.94 Å", "Br2": "1 Y at 2.80 Å and 2 Pb at 3.10 Å", "Br3": "1 Y at 2.80 Å, 1 Na at 2.96 Å and 1 Pb at 3.04 Å"}, "lowest_mixture_of_other_formulas": [{"formula": "PbBr2", "space_group": "Pnma", "share_of_atoms": 0.5, "formation_energy_eV_per_atom": -1.055, "structure_is_from": "the Materials Project"}, {"formula": "YBr3", "space_group": "C2/m", "share_of_atoms": 0.333, "formation_energy_eV_per_atom": -2.13, "structure_is_from": "the Materials Project"}, {"formula": "NaBr", "space_group": "Fm-3m", "share_of_atoms": 0.167, "formation_energy_eV_per_atom": -1.8, "structure_is_from": "the Materials Project"}], "energy_above_that_mixture_meV_per_atom": 35}, "notes_on_the_results": {"notes": ["Through its 6 Br, Na shares edges with 2 Y, and corners with 8 Pb. Through its 6 Br, Pb shares edges with 2 Pb, and corners with 4 Na and 4 Y. Through its 6 Br, Y shares edges with 2 Na, and corners with 8 Pb.", "No moments survive from a start with parallel spins.", "The band gap is indirect, from the zone-boundary point k = (0.5, 0, 0) to the zone-boundary point k = (0.5, 0.5, 0). The least direct gap lies at a point near k = (0.5, 0.33, 0). Here k is in the reciprocal axes of the conventional cell."], "on_the_method": {"known_error": "On compounds with a large volume per atom in our tests, it missed measured formation enthalpies by 0.06 eV per atom and volumes by 1.7% on average. Its competing phases and elements may have used any of our builds. Put on one zero, their energies agreed within 0.13 meV per atom in nine of ten, but about one magnetic run in fifty ended in another state."}}, "run_times": {"relaxation_and_ground_state": ["The learned potential PET-MAD, first guess at the structure, which DFT may not use (12 atoms): 13 s on 4 vCPUs (AMD EPYC).", "r²SCAN+rVV10 single point, 2 runs (12 atoms): 9 s (16 k-points) and 18 s (24 k-points, spin-polarised) on 4 vCPUs (Intel Xeon).", "r²SCAN+rVV10 single point (12 atoms, 96 k-points): 15 s on 16 vCPUs (Intel Xeon).", "r²SCAN+rVV10 relaxation (12 atoms, 24 k-points, 7 steps): 14 s on 16 vCPUs (Intel Xeon).", "r²SCAN+rVV10 single point with band energies, 2 runs (12 atoms, 24 k-points): 8 s (bands at 38 k-points) and 10 s (bands at 69 k-points) on 16 vCPUs (Intel Xeon).", "r²SCAN+rVV10+SOC single point with band energies, 2 runs (12 atoms, 16 k-points): 14 s (bands at 13 k-points) and 24 s (with a search for the band edges over many further k-points) on 16 vCPUs (Intel Xeon).", "Together these used 25 vCPU-minutes."]}}